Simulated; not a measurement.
{"formula": "ZrMnGa", "space_group": "Amm2", "property": "plasma frequency and Fermi velocity", "method": {"name": "r²SCAN", "program": "The DFT code and BoltzTraP2 26.3.1", "known_error": "In our tests on 28 metals, its plasma frequencies missed the measured ones by 13% in the median and were mostly too high, most of all in the magnets Fe and FeSn, at 1.7 and 2.6 times the measured."}, "notes": ["BoltzTraP2 interpolated the bands from 408 irreducible k-points. The sums over the Fermi surface are at 300 K, without spin–orbit coupling, averaged over magnetic domains. The plasma frequency is Drude's, unscreened. All electrons are taken to have one mean free path λ, which isn't calculated. Correlations that make electrons heavier are left out.", "These are the figures of the magnetic order that is given, and can change much with that order.", "The remaining notes are on the crystal's structure and ground state.", "A non-collinear magnetic order, of which none was calculated, may be lower.", "r²SCAN can give a metal moments that are too large, or that the real one lacks, and can choose the wrong order.", "r²SCAN's large moments on Mn made several metals' volumes over 5% too large in our tests."], "caution": "The crystal's structure or ground state is in some doubt; see the notes after the results.", "structure": {"cell": {"a": 8.489, "b": 5.3, "c": 9.039}, "sites": [["Zr", "4c", 0.1816, 0, 0], ["Zr", "4c", 0.3022, 0, 0.3325], ["Mn", "2a", 0, 0, 0.4977], ["Mn", "2b", 0.5, 0, 0.8327], ["Mn", "4d", 0, 0.2454, 0.2543], ["Ga", "4c", 0.2465, 0, 0.6686], ["Ga", "4e", 0.5, 0.2418, 0.0756]], "relaxed_in": "r²SCAN", "starting_structure": "a calculated one from the Materials Project"}, "values": {"plasma_frequency_eV": 1.46, "rms_fermi_velocity_1e5_m_per_s": 1.44, "resistivity_times_mean_free_path_1e-16_ohm_m2": 36.4, "lowest_plasma_frequency_eV": 1.23, "highest_plasma_frequency_eV": 1.57, "resistivity_times_mean_free_path_along_best_axis_1e-16_ohm_m2": 32.2, "resistivity_times_mean_free_path_along_worst_axis_1e-16_ohm_m2": 48.7}, "ground_state": {"method": "r²SCAN", "program": "dft", "energy_above_hull_meV_per_atom": 47, "magnetic_order": "antiferromagnetic"}, "notes_on_the_results": {"notes": ["The plasma frequency is 1.57 eV along a, 1.55 along c and 1.23 along b, with a root mean square of 1.46. On their own k-mesh, these sums have 0.66 states per eV and atom at the Fermi level.", "The resistivity times λ is 32.2 × 10⁻¹⁶ Ω m² along c, 32.4 along a and 48.7 along b, with a harmonic mean of 36.4.", "The remaining notes are on the crystal's structure and ground state.", "In its magnetic order, a distortion shifts atoms by up to 0.04 Å, which is averaged out in the structure that is given."]}, "run_times": {"this_property": ["r²SCAN single point with band energies, 6 runs (24 atoms, 240 k-points, spin-polarised): from 91 s (bands at 63 k-points) to 9.0 min (bands at 320 k-points) on 16 vCPUs, summing to 35 min.", "BoltzTraP2, band interpolation and Boltzmann transport, 3 runs (24 atoms, 20 bands): from 3 s (63 irreducible k-points) to 5 s (408 irreducible k-points) on 4 vCPUs (AMD EPYC), summing to 11 s.", "Together these used 9.4 vCPU-hours."]}}